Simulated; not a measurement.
{"material": "amorphous Al₀.₉Si₀.₁O₁.₁₃N₀.₂₈ on GaN", "family": "amorphous insulators on GaN and silicon carbide", "design": {"channel": "GaN", "host": "Al", "guest": "Si", "share": 0.1, "nitrogen": 0.2}, "what": "one cell of amorphous Al₀.₉Si₀.₁O₁.₁₃N₀.₂₈", "formula": "Al47N15O58Si5", "method": "Quenched from the melt with the learned potential PET-MAD, which also gave the vibrations, and relaxed with its cell in r²SCAN (our DFT code). The gap with vibrations is from one snapshot, so its difference from the gap at rest is noisy. A gap is at Γ. It passes over one filled level for every 20 anions, and up to as many empty ones that are spread over fewer than ten atoms. The optical permittivity is from r²SCAN in VASP.", "check_against_measurements": {"summary": "Barriers for holes were compared with 18 photoemission values from three groups, mostly of simple oxides on GaN. A change of insulator within one group's values was 0.63 eV off, against 1.03 eV for predicting no change, but among the metal oxides alone it was hardly better than predicting no change. Barriers for electrons failed the same check (1.6 eV off, no better than no change), and oxynitrides, the interface's own dipole and the other properties are unchecked.", "properties": {"barrier for holes": {"bar": "missed, with an error in a change of 0.63 eV, where 0.5 was allowed and predicting no change gives 1.03", "least_change_taken_as_resolved": "0.65 eV"}}, "failed": {"barrier for electrons": "an error in a change of 1.63 eV, against a bar of 0.50 and 1.60 for predicting no change"}}, "known_limit": "Against 12 measured cases on GaN and SiC, ten of this method's conduction edges were within about 0.8 eV, as often high as low. MgO's was about 3 eV too low, and that of an oxide of Al and Ti 1.5 eV too high. So a change in the barrier for electrons between insulators was no better than predicting none.", "caveats": ["By our own rule, a cell is partly crystallised if its cations' strongest Bragg peak is over half a perfect crystal's. Glassy ones have 0.15 to 0.4 of it, and some lie between.", "The hybrid's gaps of these glasses can miss those of real films by about 2 eV either way. Silica's is 9.9 eV against a measured 8.9 (Afanas'ev and Stesmans, 2000), and MgO's barriers on GaN are 2.3 eV for holes and 0.1 for electrons, against a measured 1.2 and 2.8 (Supardan and colleagues, 2019)."], "quench_ps": 13.8, "partly_crystallised": false, "gap_ev": {"r2scan": 3.61, "hse06": 4.555, "dielectric_dependent_pbe0": 6.233, "dielectric_dependent_pbe0_with_vibrations": 6.104}, "cations": {"Al": {"anions_around": 4.298, "median_bond_angstrom": 1.833}, "Si": {"anions_around": 4.0, "median_bond_angstrom": 1.69}}, "largest_force_left_ev_angstrom": 0.052, "structure_from_learned_potential": {"lattice_angstrom": [[11.382, 0.0, 0.0], [0.0, 11.382, 0.0], [0.0, 0.0, 11.382]], "sites_fractional": [["Si", 0.2039, 0.4137, 0.1265], ["O", 0.8389, 0.3842, 0.2787], ["N", 0.0756, 0.0367, 0.2168], ["O", 0.4421, 0.86, 0.8375], ["O", 0.7056, 0.5466, 0.9678], ["O", 0.2825, 0.5076, 0.5922], ["O", 0.6727, 0.2122, 0.2254], ["Al", 0.6458, 0.4519, 0.5025], ["N", 0.1445, 0.8618, 0.5543], ["Si", 0.3173, 0.8628, 0.9172], ["O", 0.9716, 0.5119, 0.7883], ["N", 0.5435, 0.9568, 0.2309], ["N", 0.9959, 0.8013, 0.7902], ["N", 0.434, 0.1501, 0.4392], ["Al", 0.1353, 0.2581, 0.5198], ["O", 0.9357, 0.4233, 0.9987], ["Al", 0.8979, 0.9228, 0.8223], ["Al", 0.1282, 0.9983, 0.3705], ["Si", 0.1041, 0.6376, 0.1281], ["Al", 0.8434, 0.5079, 0.9044], ["O", 0.0842, 0.1339, 0.9953], ["Al", 0.0999, 0.8776, 0.1645], ["Al", 0.3708, 0.6435, 0.0839], ["Al", 0.9878, 0.7658, 0.9637], ["Al", 0.9696, 0.1745, 0.7298], ["Al", 0.2204, 0.6136, 0.8698], ["Al", 0.9451, 0.4243, 0.1635], ["O", 0.8345, 0.3855, 0.5858], ["O", 0.5018, 0.6101, 0.9952], ["Al", 0.1074, 0.1764, 0.1418], ["Al", 0.786, 0.8746, 0.0986], ["Al", 0.1164, 0.0096, 0.9112], ["O", 0.6295, 0.7359, 0.814], ["O", 0.7971, 0.0089, 0.1767], ["Al", 0.5085, 0.291, 0.4124], ["Al", 0.3269, 0.4781, 0.4414], ["Al", 0.6999, 0.2681, 0.91], ["O", 0.3428, 0.9828, 0.6076], ["O", 0.0993, 0.6301, 0.9771], ["O", 0.8183, 0.1836, 0.7181], ["Al", 0.3144, 0.2253, 0.3126], ["O", 0.301, 0.6085, 0.3717], ["Al", 0.6674, 0.8363, 0.6957], ["N", 0.3208, 0.7144, 0.9426], ["Al", 0.2479, 0.3812, 0.6926], ["O", 0.1574, 0.3607, 0.005], ["Al", 0.0303, 0.821, 0.4409], ["N", 0.1783, 0.6781, 0.7252], ["O", 0.4033, 0.3538, 0.7412], ["N", 0.3442, 0.8828, 0.3893], ["Al", 0.0109, 0.6571, 0.7259], ["Al", 0.4274, 0.026, 0.1215], ["O", 0.6526, 0.8099, 0.0422], ["Al", 0.7425, 0.3266, 0.6965], ["Al", 0.9213, 0.0401, 0.2742], ["O", 0.0074, 0.1689, 0.5766], ["O", 0.6636, 0.3146, 0.4287], ["O", 0.7753, 0.384, 0.8358], ["O", 0.0923, 0.3849, 0.6066], ["Al", 0.1396, 0.8435, 0.7196], ["O", 0.9189, 0.7163, 0.397], ["O", 0.7711, 0.9449, 0.7477], ["Al", 0.7327, 0.4957, 0.2636], ["Al", 0.5833, 0.8046, 0.1903], ["O", 0.1328, 0.8404, 0.3185], ["O", 0.1962, 0.1247, 0.4358], ["O", 0.8634, 0.6681, 0.9253], ["O", 0.6248, 0.2185, 0.7697], ["Al", 0.7708, 0.2612, 0.3322], ["Al", 0.8158, 0.6626, 0.5049], ["Si", 0.3084, 0.6381, 0.6571], ["O", 0.8431, 0.5678, 0.1853], ["O", 0.8815, 0.1642, 0.3585], ["O", 0.2279, 0.7104, 0.1628], ["O", 0.9798, 0.2654, 0.142], ["Al", 0.9589, 0.4549, 0.6317], ["O", 0.3392, 0.0844, 0.2351], ["O", 0.8706, 0.8868, 0.9731], ["Al", 0.4781, 0.4652, 0.6616], ["O", 0.5745, 0.9682, 0.6785], ["Al", 0.9511, 0.2373, 0.9855], ["N", 0.9955, 0.7462, 0.1446], ["O", 0.7477, 0.7846, 0.2284], ["Al", 0.5809, 0.481, 0.0211], ["O", 0.0099, 0.2797, 0.8353], ["O", 0.7276, 0.7523, 0.5847], ["O", 0.7243, 0.5581, 0.4154], ["Al", 0.8934, 0.0873, 0.4973], ["O", 0.4496, 0.7229, 0.2021], ["Al", 0.4735, 0.6967, 0.8555], ["O", 0.2454, 0.2318, 0.6319], ["N", 0.0914, 0.5004, 0.1843], ["Al", 0.7089, 0.6991, 0.941], ["N", 0.5561, 0.327, 0.9736], ["O", 0.3556, 0.7493, 0.5818], ["Al", 0.3212, 0.1259, 0.548], ["O", 0.9986, 0.0401, 0.8054], ["O", 0.2484, 0.3396, 0.4167], ["N", 0.4242, 0.5978, 0.7402], ["O", 0.0976, 0.8868, 0.0082], ["N", 0.2275, 0.9345, 0.8215], ["O", 0.1988, 0.4638, 0.8174], ["O", 0.7478, 0.0766, 0.536], ["O", 0.4158, 0.1169, 0.8168], ["Al", 0.4324, 0.9859, 0.744], ["Al", 0.4791, 0.2523, 0.8331], ["O", 0.6327, 0.4387, 0.6571], ["Al", 0.8795, 0.7023, 0.2463], ["Al", 0.5523, 0.2841, 0.1413], ["O", 0.341, 0.938, 0.0363], ["Al", 0.0683, 0.4147, 0.8913], ["O", 0.8064, 0.1881, 0.9801], ["N", 0.9651, 0.9663, 0.4165], ["N", 0.4794, 0.4353, 0.49], ["Al", 0.7011, 0.0752, 0.6818], ["O", 0.2171, 0.2798, 0.1951], ["O", 0.5371, 0.1269, 0.0813], ["Si", 0.2932, 0.8656, 0.5271], ["Al", 0.3159, 0.7415, 0.303], ["Al", 0.65, 0.0694, 0.1786], ["O", 0.4506, 0.2994, 0.2629], ["O", 0.6155, 0.4454, 0.1731], ["Al", 0.4335, 0.0094, 0.3475], ["O", 0.3197, 0.4952, 0.1088], ["O", 0.9376, 0.608, 0.5946]]}, "structure_after_r2scan": {"lattice_angstrom": [[11.344, 0.006, 0.046], [0.006, 11.349, -0.289], [0.046, -0.289, 11.473]], "sites_fractional": [["Si", 0.2059, 0.416, 0.1238], ["O", 0.8398, 0.3884, 0.2759], ["N", 0.0689, 0.0441, 0.2163], ["O", 0.4422, 0.8598, 0.8391], ["O", 0.708, 0.5451, 0.9742], ["O", 0.2814, 0.5068, 0.5898], ["O", 0.6769, 0.2158, 0.2173], ["Al", 0.6493, 0.4499, 0.5049], ["N", 0.1428, 0.8574, 0.5553], ["Si", 0.3167, 0.8623, 0.9172], ["O", 0.9712, 0.5095, 0.7875], ["N", 0.5414, 0.9592, 0.2285], ["N", 0.9944, 0.7998, 0.7916], ["N", 0.4356, 0.1496, 0.4391], ["Al", 0.1346, 0.2543, 0.5231], ["O", 0.9374, 0.4257, 0.9977], ["Al", 0.8947, 0.9227, 0.8255], ["Al", 0.1197, 0.0081, 0.3651], ["Si", 0.104, 0.6421, 0.1269], ["Al", 0.8449, 0.5062, 0.9051], ["O", 0.0844, 0.1342, 0.9958], ["Al", 0.0988, 0.8841, 0.1635], ["Al", 0.3711, 0.6428, 0.0795], ["Al", 0.9875, 0.7674, 0.9619], ["Al", 0.9705, 0.1686, 0.7317], ["Al", 0.2191, 0.6158, 0.8671], ["Al", 0.9453, 0.4309, 0.1623], ["O", 0.834, 0.3761, 0.5836], ["O", 0.5016, 0.6073, 0.9887], ["Al", 0.1041, 0.1799, 0.1421], ["Al", 0.7911, 0.8705, 0.1013], ["Al", 0.1161, 0.0072, 0.9112], ["O", 0.6304, 0.7325, 0.8167], ["O", 0.7944, 0.0085, 0.1794], ["Al", 0.5101, 0.2885, 0.4123], ["Al", 0.3303, 0.4759, 0.4408], ["Al", 0.7017, 0.2667, 0.9058], ["O", 0.3409, 0.9849, 0.6075], ["O", 0.0989, 0.6326, 0.9767], ["O", 0.8193, 0.1792, 0.7175], ["Al", 0.3151, 0.2279, 0.3089], ["O", 0.3081, 0.6035, 0.3699], ["Al", 0.6638, 0.8337, 0.7019], ["N", 0.3216, 0.7149, 0.9427], ["Al", 0.2497, 0.3843, 0.6899], ["O", 0.1597, 0.3617, 0.0015], ["Al", 0.0317, 0.8295, 0.4398], ["N", 0.1776, 0.6763, 0.7255], ["O", 0.4058, 0.3563, 0.7397], ["N", 0.3514, 0.8754, 0.3918], ["Al", 0.0104, 0.6533, 0.7259], ["Al", 0.4254, 0.0261, 0.1242], ["O", 0.656, 0.8079, 0.0455], ["Al", 0.7419, 0.3214, 0.6936], ["Al", 0.9159, 0.0427, 0.277], ["O", 0.0071, 0.1668, 0.5796], ["O", 0.665, 0.3124, 0.4258], ["O", 0.7752, 0.3822, 0.8336], ["O", 0.0927, 0.3851, 0.6063], ["Al", 0.1382, 0.8404, 0.7181], ["O", 0.9207, 0.7192, 0.4008], ["O", 0.767, 0.9451, 0.754], ["Al", 0.7324, 0.4989, 0.2648], ["Al", 0.5858, 0.8059, 0.1908], ["O", 0.1325, 0.8527, 0.3156], ["O", 0.196, 0.1222, 0.4396], ["O", 0.8627, 0.6678, 0.9268], ["O", 0.6235, 0.2159, 0.7656], ["Al", 0.7732, 0.2663, 0.3259], ["Al", 0.8201, 0.6613, 0.5073], ["Si", 0.3088, 0.6392, 0.6554], ["O", 0.8439, 0.5705, 0.1894], ["O", 0.8773, 0.1687, 0.3645], ["O", 0.2312, 0.7093, 0.1638], ["O", 0.9801, 0.2728, 0.1397], ["Al", 0.9564, 0.4496, 0.631], ["O", 0.3338, 0.0807, 0.2396], ["O", 0.8716, 0.8894, 0.975], ["Al", 0.4799, 0.4642, 0.6598], ["O", 0.5701, 0.9625, 0.683], ["Al", 0.954, 0.2398, 0.9841], ["N", 0.9936, 0.7519, 0.1456], ["O", 0.7471, 0.7874, 0.2317], ["Al", 0.5809, 0.4806, 0.0228], ["O", 0.0135, 0.2767, 0.8361], ["O", 0.7284, 0.7492, 0.59], ["O", 0.7261, 0.5561, 0.4194], ["Al", 0.8856, 0.092, 0.5003], ["O", 0.4547, 0.7198, 0.199], ["Al", 0.4739, 0.6961, 0.8551], ["O", 0.2462, 0.2337, 0.6316], ["N", 0.0924, 0.5068, 0.1815], ["Al", 0.7069, 0.6948, 0.9412], ["N", 0.5569, 0.325, 0.9733], ["O", 0.3525, 0.7511, 0.5845], ["Al", 0.3242, 0.1258, 0.548], ["O", 0.9991, 0.0366, 0.8054], ["O", 0.2492, 0.337, 0.4161], ["N", 0.4246, 0.6007, 0.7349], ["O", 0.0988, 0.8869, 0.0082], ["N", 0.2298, 0.9314, 0.821], ["O", 0.1995, 0.4647, 0.8177], ["O", 0.7408, 0.0702, 0.5384], ["O", 0.4113, 0.1205, 0.8173], ["Al", 0.4248, 0.9841, 0.7468], ["Al", 0.4775, 0.2551, 0.8315], ["O", 0.6342, 0.4351, 0.6574], ["Al", 0.8799, 0.7075, 0.2507], ["Al", 0.5538, 0.2848, 0.1391], ["O", 0.3365, 0.9411, 0.0369], ["Al", 0.0708, 0.4145, 0.8912], ["O", 0.8088, 0.1906, 0.9748], ["N", 0.9614, 0.9716, 0.4145], ["N", 0.4819, 0.4351, 0.4914], ["Al", 0.6968, 0.0706, 0.6841], ["O", 0.219, 0.2834, 0.1909], ["O", 0.5338, 0.1255, 0.0828], ["Si", 0.2921, 0.8643, 0.5261], ["Al", 0.3257, 0.7341, 0.3027], ["Al", 0.6473, 0.0704, 0.1763], ["O", 0.4531, 0.2972, 0.264], ["O", 0.6149, 0.4485, 0.1733], ["Al", 0.4317, 0.0065, 0.3481], ["O", 0.3243, 0.4942, 0.106], ["O", 0.9361, 0.6012, 0.5955]]}, "run_times": ["r²SCAN and HSE06 on the channel's crystal in our DFT code (4 atoms): 11 s on 16 vCPUs (Intel Xeon).", "melt, quench and vibrations of the glass with PET-MAD, 6 runs (125 atoms): 1,931 to 3,127 s each on 4 vCPUs (AMD EPYC).", "r²SCAN relaxation of the glass in our DFT code, 6 runs (125 atoms): 85 to 412 s each on 16 vCPUs (AMD EPYC, Intel Xeon).", "levels of the glass in our DFT code, once with HSE06 and twice with dielectric-dependent PBE0, 6 runs (125 atoms): 119 to 422 s each on 16 vCPUs (AMD EPYC, Intel Xeon).", "melt and quench of the insulator on the channel with PET-MAD, 10 runs (316 atoms): 1,594 to 2,667 s each on 16 vCPUs (AMD EPYC).", "r²SCAN relaxation of the stack in our DFT code, 10 runs (406 atoms): 342 to 750 s each on 16 vCPUs (AMD EPYC, Intel Xeon)."]}